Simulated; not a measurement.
{"formula": "Y5PdAl4", "space_group": "P4/mmm", "property": "electric field gradients and quadrupole couplings", "method": {"name": "r²SCAN", "program": "our DFT code", "known_error": "In our tests on 74 crystals, 83 quadrupole couplings of various elements lay typically 10% from the measured ones, and within 25% four times in five, though small ones can be far off."}, "notes": ["The gradients are for atoms at rest. Vzz is the tensor's principal value of largest size. A coupling is the size of eQVzz/h, for the isotope's tabulated quadrupole moment Q (Stone, IAEA, INDC(NDS)-0833, 2021). A site's number counts its element's sites in the structure's order.", "The gradient at Pd is what is left of large parts that cancel. In our repeats of gradients over 0.3 × 10²¹ V/m² that passed our other checks, our DFT code's and VASP's sizes differed by over a quarter at 3 of 36 sites of Pd and 12 of 55 of Pt."], "caution": "Some of these results are doubtful; see the notes after them.", "structure": {"cell": {"a": 3.578, "c": 17.968}, "sites": [["Y", "1a", 0, 0, 0], ["Y", "2g", 0, 0, 0.2025], ["Y", "2g", 0, 0, 0.4059], ["Pd", "1d", 0.5, 0.5, 0.5], ["Al", "2h", 0.5, 0.5, 0.101], ["Al", "2h", 0.5, 0.5, 0.3035]], "relaxed_in": "r²SCAN", "starting_structure": "a calculated one from the Alexandria database"}, "values": {"sites": {"Y1": {"Vzz_1e21_V_per_m2": -0.04}, "Y2": {"Vzz_1e21_V_per_m2": -0.2, "asymmetry": 0.0}, "Y3": {"Vzz_1e21_V_per_m2": 1.1, "asymmetry": 0.0}, "Pd": {"Vzz_1e21_V_per_m2": -3.56, "asymmetry": 0.0, "isotope": "105Pd", "quadrupole_coupling_size_MHz": 56.9, "highest_NQR_line_MHz": 17.1}, "Al1": {"Vzz_1e21_V_per_m2": -0.05, "asymmetry": 0.0, "Vzz_axis": "along c", "isotope": "27Al", "quadrupole_coupling_size_MHz": 0.166, "highest_NQR_line_MHz": 0.05}, "Al2": {"Vzz_1e21_V_per_m2": -0.22, "asymmetry": 0.0, "Vzz_axis": "along c", "isotope": "27Al", "quadrupole_coupling_size_MHz": 0.791, "highest_NQR_line_MHz": 0.237}}}, "ground_state": {"method": "r²SCAN", "program": "our DFT code", "energy_above_hull_meV_per_atom": 41, "magnetic_order": "none"}, "notes_on_the_results": {"notes": ["At Al1, a coarser mesh of k-points changes the gradient by 17%.", "By Löwdin's projections, Al1's p orbital along the axis of Vzz holds 0.77 electrons, and the two across it 0.76 each on average; Al2's p orbital along the axis of Vzz holds 0.82 electrons, and the two across it 0.77 each on average. These counts move charge from anions to cations, so they compare only between sites with like neighbours, and to about 0.03 electron. In our tests an imbalance of under 0.2 electron followed the gradient poorly.", "At Y1, Y2, Y3 and Pd, a coarser mesh of k-points may change the gradient by up to a quarter, or by 0.04 × 10²¹ V/m² where it is small.", "At Y1 the asymmetry comes out as 0.00. Only Vzz is given as a value, and it shows only that the gradient is near zero, since in a metal so small a one may be mostly the k-mesh's noise."]}, "run_times": {"this_property": ["Our DFT code, r²SCAN single point with electric field gradients (10 atoms, 1,734 k-points): 12 s on 16 vCPUs (AMD EPYC).", "Our DFT code, r²SCAN single point with electric field gradients (10 atoms, 800 k-points): 17 s on 4 vCPUs (AMD EPYC).", "Our DFT code, r²SCAN single point (10 atoms, 392 k-points): 17 s on 4 vCPUs (AMD EPYC).", "Together these used 5.5 vCPU-minutes."]}}